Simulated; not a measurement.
{"formula": "MgPd6Si4", "space_group": "P-6m2", "property": "relaxed structure and formation energy", "method": {"name": "r²SCAN", "program": "dft", "known_error": "On alloys and other crystals with few anions or none in our tests, it missed measured formation enthalpies by 0.05 eV per atom and volumes by 1.5% on average. Its competing phases and elements may have used any of our builds. Put on one zero, their energies agreed within 0.13 meV per atom in nine of ten, but about one magnetic run in fifty ended in another state."}, "notes": ["A learned potential took the relaxation's first steps, and DFT finished it. No distortion of lower symmetry was looked for, except any that an order of spins or orbitals brings, so the crystal may be unstable against one.", "The hull is built from a list of measured and predicted phases of these elements, in the same method. Most of those were relaxed by a learned potential and then loosely by DFT, which in a few left the potential's cell as it was.", "In our tests the cohesive energies of 22 transition metals missed by 0.4 eV per atom on average, and a compound carries its elements' errors in proportion.", "The states at the Fermi level are averaged over about 0.1 eV.", "A label such as Pd1 counts that element's sites, in the structure's order.", "The formation energy is relative to hcp Mg, fcc Pd (ferromagnetic in r²SCAN, unlike the real metal; the moments lower that metal by about 10 meV per Pd atom) and diamond Si.", "Our list of phases has no other structure of this formula, so none was compared."], "values": {"formation_energy_eV_per_atom": -0.612, "energy_above_hull_meV_per_atom": 15, "cohesive_energy_eV_per_atom": 4.7, "band_gap_eV": 0.0, "states_at_fermi_level_per_eV_per_atom": 0.29, "unenhanced_sommerfeld_coefficient_mJ_per_K2_per_mol_of_atoms": 0.69, "density_g_per_cm3": 7.84, "volume_Å3_per_atom": 14.92, "magnetic_order": "none", "dimensions_of_bonding": 3, "is_polar": false, "nearest_neighbours_Å": {"Pd–Si": 2.4, "Mg–Si": 2.95}, "neighbours": {"Mg": "6 Si at 2.95 Å and 6 Pd at 3.02 Å", "Pd1": "5 Si (4 at 2.51 and 1 at 2.55 Å) and 6 Pd at 2.88 Å", "Pd2": "4 Si (2 at 2.40 and 2 at 2.51 Å), 6 Pd (4 at 2.88 and 2 at 3.07 Å) and 2 Mg at 3.02 Å", "Si1": "9 Pd (6 at 2.51 and 3 at 2.55 Å) [tricapped trigonal prism]", "Si2": "6 Pd (2 at 2.40 and 4 at 2.51 Å) and 2 Mg at 2.95 Å"}, "shortest_distances_of_other_pairs_Å": {"Si–Si": 3.23, "Mg–Mg": 3.56}, "lowest_mixture_of_other_formulas": [{"formula": "Pd2Si", "space_group": "P-62m", "share_of_atoms": 0.58, "formation_energy_eV_per_atom": -0.683, "structure_is_from": "the Materials Project"}, {"formula": "Mg4Pd7Si6", "space_group": "Im-3m", "share_of_atoms": 0.386, "formation_energy_eV_per_atom": -0.599, "structure_is_by_analogy": true}, {"formula": "Si", "share_of_atoms": 0.034}], "energy_above_that_mixture_meV_per_atom": 15}, "structure": {"cell": {"a": 7.297, "c": 3.56}, "sites": [["Mg", "1a", 0, 0, 0], ["Pd", "3j", 0.5349, 0.4651, 0], ["Pd", "3k", 0.1933, 0.8067, 0.5], ["Si", "1c", "1/3", "2/3", 0], ["Si", "3k", 0.8142, 0.1858, 0.5]], "relaxed_in": "r²SCAN", "before_relaxation": {"source": "a guess, made by putting other elements into another crystal's structure, and relaxing or resizing it with learned potentials", "space_group": "P-6m2", "cell": {"a": 7.234, "c": 3.616}, "sites": [["Mg", "1a", 0, 0, 0], ["Pd", "3j", 0.5345, 0.4655, 0], ["Pd", "3k", 0.1926, 0.8074, 0.5], ["Si", "1c", "1/3", "2/3", 0], ["Si", "3k", 0.8105, 0.1895, 0.5]]}}, "notes_on_the_results": {"notes": ["The relaxed crystal is itself among the listed phases, one built by analogy with a form of LiPd₆Si₄.", "No lower state came from starting with parallel spins."]}, "run_times": {"relaxation_and_ground_state": ["The learned potential PET-MAD, first guess at the structure, which DFT may not use (11 atoms): 15 s on 4 vCPUs (AMD EPYC).", "r²SCAN single point, 5 runs (11 atoms): from 9 s (250 k-points, light settings) to 23 s (686 k-points) on 4 vCPUs (AMD EPYC), summing to 82 s.", "r²SCAN relaxation (11 atoms, 250 k-points, 6 steps): 30 s on 4 vCPUs (AMD EPYC).", "r²SCAN single point with band energies (11 atoms, 396 k-points, bands at 132 k-points): 11 s on 16 vCPUs (AMD EPYC).", "Together these used 11 vCPU-minutes."]}}